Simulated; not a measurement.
{"formula": "V(C4O4)(OH)·3H2O", "space_group": "P-1", "property": "magnetic ordering temperature, exchange couplings and magnons", "method": {"name": "r²SCAN+U+rVV10 (U = 1 eV on V) fit to collinear orders' energies, with a classical Monte Carlo", "program": "The DFT code and UppASD 6.0.2", "known_error": "On oxides and fluorides with a U it was mostly too low, and came within a quarter of the measured ordering temperature for 7 of 9 in our first test but only 1 of 11 in a second, where it gave 0.1 to 2 times the measured one, and it was far too high for a ferromagnetic iodide."}, "notes": ["These values belong to the calculated collinear order, which may well not be the real one, and another order would have others.", "The couplings are from the energies of collinear orders, with the relaxed crystal held. 18 runs were made, in cells of up to 80 atoms. The k-meshes have 18 to 36 points.", "The Curie–Weiss temperature is much rougher than an ordering temperature, and can have the wrong sign where couplings compete.", "A coupling's neighbours are the number of such pairs that an atom of its first site has, on average.", "With the same couplings, quantum spins S would have mean-field and Curie–Weiss temperatures (S + 1)/S times as large as these classical ones.", "With a U the couplings and magnons may still be too strong. Classical spins order too low, which can hide that in the temperature.", "The remaining notes are on the crystal's structure and ground state.", "In our tests on oxides, the gap in r²SCAN with a U missed measured ones by 0.5 eV on average, and was about as often too wide as too narrow.", "r²SCAN+U+rVV10 can choose the wrong magnetic order, or give one to a crystal that really has none."], "caution": "The crystal's structure or ground state is in some doubt; see the notes after the results.", "values": {"curie_temperature_K": null, "mean_field_temperature_K": null, "curie_weiss_temperature_K": 30, "model_keeps_the_order": true, "magnon_bandwidth_meV": null, "mean_spins_with_what_they_induce_μB": {"V": 2.0}, "chief_couplings": [{"pair": "V–V", "distance_Å": 3.04, "neighbours": 1, "J_meV": 7.79}]}, "structure": {"cell": {"a": 7.335, "b": 7.265, "c": 8.183, "alpha": 105.64, "beta": 96.77, "gamma": 112.16}, "sites": [["V", "2i", 0.1948, 0.1942, 0.1061], ["H", "2i", 0.0829, 0.8393, 0.1504], ["H", "2i", 0.1104, 0.4852, 0.78], ["H", "2i", 0.1665, 0.7127, 0.915], ["H", "2i", 0.2867, 0.5538, 0.0495], ["H", "2i", 0.3634, 0.6142, 0.2607], ["H", "2i", 0.4145, 0.7067, 0.7853], ["H", "2i", 0.4724, 0.2268, 0.3685], ["C", "2i", 0.0705, 0.878, 0.644], ["C", "2i", 0.1453, 0.8781, 0.4851], ["C", "2i", 0.2538, 0.0674, 0.7466], ["C", "2i", 0.3272, 0.0743, 0.5896], ["O", "2i", 0.0767, 0.8813, 0.0453], ["O", "2i", 0.0767, 0.7653, 0.3282], ["O", "2i", 0.0935, 0.2346, 0.3291], ["O", "2i", 0.2237, 0.6148, 0.8633], ["O", "2i", 0.2743, 0.5001, 0.1482], ["O", "2i", 0.3254, 0.1894, 0.9032], ["O", "2i", 0.4546, 0.2366, 0.2492], ["O", "2i", 0.4782, 0.204, 0.5612]], "relaxed_in": "r²SCAN+U+rVV10 (U = 1 eV on V)", "starting_structure": "a measured one from the Crystallography Open Database"}, "ground_state": {"method": "r²SCAN+U+rVV10", "program": "dft", "energy_above_hull_meV_per_atom": 134, "magnetic_order": "ferromagnetic", "kind_of_order_is_decided_in_this_method": false}, "notes_on_the_results": {"notes": ["They are fitted to E = −Σ J e·e over pairs of unit vectors, so a positive J favours parallel spins. There are 7 couplings, out to 7.3 Å, which take in those of longer bonds. Of the couplings, 6 are too small to tell from none, and taken as none. The fit misses the energies by 0.03 meV per spin, where those energies span 7.8 meV per spin.", "All of one atom's couplings add up to: V +7.79 meV.", "In the model this order is stable against every small turn, so no spiral, canting or other order lies lower.", "In a classical Monte Carlo (UppASD) it is disordered even at a twenty-fifth of the 30 K of mean field, so no ordering temperature or magnons are given. Its couplings of over a twentieth of the strongest join the spins only into small groups.", "The remaining notes are on the crystal's structure and ground state.", "Its volume ends 5% smaller than in the measured structure from which it began. The calculation leaves out thermal and zero-point expansion.", "The magnetic order is undecided, since the lowest states are too close to rank with confidence.", "The gap depends on the order: in r²SCAN+U+rVV10 and on the same k-points, another state, with opposed spins and no net moment, has a gap that is 0.06 eV wider."]}, "run_times": {"this_property": ["r²SCAN+U+rVV10 single point, 18 runs (spin-polarised): from 10 s (40 atoms, 36 k-points) to 48 s (80 atoms, 18 k-points) on 16 vCPUs, summing to 6.0 min.", "UppASD, classical Heisenberg Monte Carlo temperature scan with the model's ground state and spin waves (2 spins and 1 coupling per cell, supercells of some thousands of spins): 6 s on 16 vCPUs (AMD EPYC).", "Together these used 98 vCPU-minutes."]}}